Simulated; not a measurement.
{"formula": "NaTl2AsI6", "space_group": "R3", "property": "orbital make-up of the electronic states", "method": {"name": "r²SCAN+rVV10, with Löwdin's projections of the states", "program": "our DFT code", "known_error": "In our tests on 61 crystals, our DFT code and VASP agreed within 0.05 eV on a centre and 1 point on a share nine times in ten, but another choice of orbitals often changes a share by 10 to 60% of itself, and typically moves a centre by 0.1 eV, or by 0.3 for an early metal's d and 0.7 for a metal's p."}, "notes": ["Our DFT code projects the states on free atoms' orbitals, made orthogonal by Löwdin's method, and our own script averages over energy, so counts and shares are approximate.", "A shell's centre is the mean energy of the middle 80% of its filled states, over all its element's atoms, and its marks are the means around their 10% and 90% points. Its count includes its share of the bonds, so a formally empty shell has one too.", "Energies are from the valence-band top, and states are counted down to −17 eV. A shell may have gaps between its marks, so its centre is a mean and needn't be a level. Weight in a distant band can pull a mark far out, and the centre too.", "The shares of the highest filled and the lowest empty state are means over any states that are degenerate with them. Those within 0.3 eV can differ, since a flatter band nearby can outweigh that state.", "The rest of the states lies in shells that aren't named, such as most elements' outer s, or in no orbital, as between the atoms. Most metals' empty p shells aren't projected on, so their neighbours' counts and shares take in part of that weight.", "These states are calculated without spin–orbit coupling, which would split I 5p and Tl 6p.", "The remaining notes are on the crystal's structure and ground state.", "Without spin–orbit coupling, the gap in r²SCAN+rVV10 of a halide of Tl or Pb is typically about 10% too narrow.", "With spin–orbit coupling a gap in r²SCAN+rVV10 is usually too narrow, so it needn't be nearer the real one than the gap without."], "structure": {"cell": {"a": 8.35, "c": 19.135}, "sites": [["Na", "3a", 0, 0, 0], ["Tl", "3a", 0, 0, 0.2219], ["Tl", "3a", 0, 0, 0.7367], ["As", "3a", 0, 0, 0.5062], ["I", "9b", 0.0313, 0.6107, 0.26], ["I", "9b", 0.0897, 0.3536, 0.089]], "relaxed_in": "r²SCAN+rVV10", "starting_structure": "a calculated one from the Alexandria database"}, "values": {"filled_shells": {"Tl 6s": {"electrons_per_atom": 2.0, "centre_eV": -4.06, "lower_mark_eV": -4.8, "upper_mark_eV": -0.7}, "Tl 6p": {"electrons_per_atom": 0.9, "centre_eV": null, "lower_mark_eV": null, "upper_mark_eV": -1.0}, "As 4s": {"electrons_per_atom": 2.0, "centre_eV": -10.16, "lower_mark_eV": -13.2, "upper_mark_eV": -2.3}, "As 4p": {"electrons_per_atom": 2.7, "centre_eV": null, "lower_mark_eV": null, "upper_mark_eV": -2.7}, "I 5p": {"electrons_per_atom": 5.3, "centre_eV": -1.5, "lower_mark_eV": -3.7, "upper_mark_eV": -0.5}}, "shares_within_0.3_eV_of_the_valence_band_top_percent": {"I 5p": 86, "Tl 6s": 10, "As 4s": 2, "Tl 6p": 1, "the rest": 1}, "shares_within_0.3_eV_of_the_conduction_band_bottom_percent": {"As 4p": 48, "I 5p": 31, "Tl 6p": 4, "the rest": 16}, "shares_of_the_highest_filled_state_percent": {"I 5p": 89, "Tl 6s": 7, "As 4s": 3, "the rest": 1}, "shares_of_the_lowest_empty_state_percent": {"As 4p": 49, "I 5p": 27, "Tl 6p": 2, "the rest": 22}}, "ground_state": {"method": "r²SCAN+rVV10", "program": "our DFT code", "energy_above_hull_meV_per_atom": 60, "magnetic_order": "none"}, "notes_on_the_results": {"notes": ["Part of Tl 6p lies far down, among the s bands, which pull its lower mark down to −12.1 eV, and can pull its centre too, which comes out at −3.24 eV, so neither is given as a value.", "Part of As 4p lies far down, among the s bands, which pull its lower mark down to −9.8 eV, and can pull its centre too, which comes out at −4.15 eV, so neither is given as a value."]}, "run_times": {"this_property": ["Our DFT code, r²SCAN+rVV10 single point with density of states (10 atoms, 4×4×4 k-mesh, 8×8×8 k-mesh for the density of states): 54 s on 16 vCPUs (Intel Xeon)."]}}